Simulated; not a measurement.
{"formula": "Ag3Cr3TiS8", "space_group": "Cm", "property": "relaxed structure and formation energy", "method": {"name": "r²SCAN", "program": "dft", "known_error": "On compounds other than oxides and halides in our tests, it missed measured formation enthalpies by 0.06 eV per atom and volumes by 1.6% on average. Its competing phases and elements may have used any of our builds. Put on one zero, their energies agreed within 0.13 meV per atom in nine of ten, but about one magnetic run in fifty ended in another state."}, "notes": ["A learned potential took the relaxation's first steps, and DFT finished it. No distortion of lower symmetry was looked for, except any that an order of spins or orbitals brings, so the crystal may be unstable against one.", "The hull is built from a list of measured and predicted phases of these elements, in the same method. Most of those were relaxed by a learned potential and then loosely by DFT, which in a few left the potential's cell as it was.", "In our tests the cohesive energies of 22 transition metals missed by 0.4 eV per atom on average, and a compound carries its elements' errors in proportion.", "A label such as Ag1 counts that element's sites, in the structure's order.", "The formation energy is relative to fcc Ag, antiferromagnetic bcc Cr, ω-Ti (lower in r²SCAN than its usual form) and orthorhombic S₈.", "Our list of phases has no other structure of this formula, so none was compared.", "Its gap is called direct or indirect in the zone of the magnetic cell, which is twice as large as the crystal's primitive cell and folds its bands.", "r²SCAN can choose the wrong magnetic order, or give one to a crystal that really has none."], "caution": "Some of these results are doubtful; see the notes after them.", "values": {"formation_energy_eV_per_atom": -0.881, "energy_above_hull_meV_per_atom": 14, "cohesive_energy_eV_per_atom": 4.04, "band_gap_eV": 0.92, "gap_is_direct": true, "least_direct_gap_eV": 0.92, "density_g_per_cm3": 4.53, "volume_Å3_per_atom": 19.15, "magnetic_order": "antiferromagnetic", "kind_of_order_is_decided_in_this_method": false, "net_moment_μB_per_formula_unit": 0.0, "dimensions_of_bonding": 3, "is_polar": true, "nearest_neighbours_Å": {"Ti–S": 2.33, "Cr–S": 2.38, "Ag–S": 2.41}, "neighbours": {"Ag1": "3 S (1 at 2.42 and 2 at 2.58 Å) and 1 Ag at 2.98 Å [AgS₃, flat, with angles of 85 and 137°; 1 more S at 3.27 Å]", "Ag2": "4 S (1 at 2.41, 2 at 2.59 and 1 at 2.97 Å), 1 Ag at 2.98 Å and 1 Ti at 3.08 Å [AgS₄, with angles of 79, 87, 122 and 134°]", "Ag3": "4 S (1 at 2.41, 2 at 2.66 and 1 at 2.70 Å) and 1 Ti at 3.11 Å [AgS₄, with angles of 82, 84, 126 and 132°]", "Cr1 and Cr2": "6 S at 2.38 to 2.44 Å [CrS₆ octahedron, angles 85 to 94°]", "Ti": "6 S at 2.33 to 2.59 Å and 2 Ag at 3.08 and 3.11 Å [TiS₆ octahedron, uneven bonds, angles 79 to 97°]", "S1 and S4": "3 Cr at 2.38 to 2.41 Å and 1 Ag at 2.41 Å", "S2": "2 Cr at 2.39 Å, 2 Ag at 2.42 and 2.97 Å and 1 Ti at 2.59 Å", "S3 and S6": "1 Ti at 2.33 to 2.38 Å, 2 Cr at 2.42 to 2.44 Å and 1 Ag at 2.59 to 2.70 Å", "S5": "2 Cr at 2.40 and 2.42 Å, 1 Ti at 2.55 Å and 2 Ag at 2.58 and 2.66 Å"}, "shortest_distances_of_other_pairs_Å": {"Ag–Cr": 3.26, "Cr–Ti": 3.28, "Cr–Cr": 3.47}, "lowest_mixture_of_other_formulas": [{"formula": "AgCrS2", "space_group": "R-3m", "share_of_atoms": 0.8, "formation_energy_eV_per_atom": -0.744, "structure_is_by_analogy": true}, {"formula": "TiS2", "space_group": "P-3m1", "share_of_atoms": 0.2, "formation_energy_eV_per_atom": -1.498, "structure_is_from": "the Materials Project"}], "energy_above_that_mixture_meV_per_atom": 14}, "structure": {"cell": {"a": 12.16, "b": 6.988, "c": 7.892, "beta": 121.06}, "sites": [["Ag", "2a", 0, 0, 0], ["Ag", "2a", 0.2659, 0, 0.072], ["Ag", "2a", 0.5414, 0, 0.9842], ["Cr", "2a", 0.8933, 0, 0.5272], ["Cr", "4b", 0.1446, 0.2517, 0.5314], ["Ti", "2a", 0.4145, 0, 0.5269], ["S", "2a", 0.1245, 0, 0.7179], ["S", "2a", 0.1664, 0, 0.3454], ["S", "2a", 0.6367, 0, 0.7419], ["S", "2a", 0.6651, 0, 0.3412], ["S", "4b", 0.3753, 0.2509, 0.725], ["S", "4b", 0.413, 0.2553, 0.3257]], "relaxed_in": "r²SCAN", "before_relaxation": {"source": "a calculated one from the Alexandria database", "space_group": "R-3m", "cell": {"a": 6.969, "c": 19.69}, "sites": [["Ag", "9d", 0.5, 0, 0.5], ["Cr", "9e", 0.5, 0, 0], ["Ti", "3a", 0, 0, 0], ["S", "6c", 0, 0, 0.2661], ["S", "18h", 0.1652, 0.8348, 0.5971]]}}, "notes_on_the_results": {"notes": ["The lowest orders lie so close that the rougher and the final runs rank them differently, so the kind of order isn't decided.", "The crystal's relaxation began in space group R-3m with 15 atoms in the primitive cell, and didn't keep that symmetry.", "Through its 3 S, Ag1 shares an edge with 1 Cr, and corners with 3 Ag (Ag–S–Ag 66 to 85°), 4 Cr and 3 Ti. Through its 4 S, Ag2 shares a face with 1 Ti, and corners with 1 Ag (Ag–S–Ag 66°) and 9 Cr. Through its 4 S, Ag3 shares a face with 1 Ti, and corners with 2 Ag (Ag–S–Ag 85°) and 9 Cr. Through its 6 S, Cr1 shares edges with 1 Ag, 4 Cr and 2 Ti, and corners with 6 Ag. Through its 6 S, Cr2 shares edges with 4 Cr and 2 Ti, and corners with 8 Ag. Through its 6 S, Ti shares faces with 2 Ag, edges with 6 Cr, and corners with 3 Ag.", "The AgCrS₂ in the mixture lies 14 meV per atom below a measured form, which is in space group R3m (COD 1534298).", "Without a U, the gap in r²SCAN of a compound with moments on an open d shell can be several times too narrow."]}, "run_times": {"relaxation_and_ground_state": ["The learned potential PET-OMat, first guess at the structure, which DFT may not use (15 atoms): 10 s on 4 vCPUs (AMD EPYC).", "r²SCAN single point, 5 runs (15 atoms): from 12 s (108 k-points, light settings) to 20 s (128 k-points, spin-polarised, light settings) on 4 vCPUs (AMD EPYC), summing to 84 s.", "r²SCAN single point, 19 runs (spin-polarised): from 10 s (15 atoms, 108 k-points, light settings) to 2.3 min (30 atoms, 90 k-points, light settings) on 16 vCPUs (AMD EPYC), summing to 14 min.", "r²SCAN relaxation, 10 runs (spin-polarised): from 14 s (15 atoms, 108 k-points, 6 steps) to 6.4 min (30 atoms, 96 k-points, 24 steps) on 16 vCPUs (AMD EPYC), summing to 23 min.", "r²SCAN single point, 3 runs (15 atoms, spin-polarised, light settings): from 96 s (180 k-points) to 2.0 min (216 k-points) on 16 vCPUs, summing to 5.3 min.", "r²SCAN single point with band energies, 2 runs (30 atoms, 96 k-points, spin-polarised): 72 s (bands at 22 k-points) and 3.5 min (bands at 138 k-points) on 16 vCPUs (AMD EPYC).", "Together these used 12 vCPU-hours."]}}